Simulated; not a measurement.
{"fragment": "CHCCCHCHO", "formula": "C5H3O", "face": "Ir(100)", "about": "Part of a network of reactions for the thermal atomic layer deposition of Ir on itself. The slab was cut from the crystal at rev-vdW-DF2's lattice (a = 3.859 Å), and is 7.7 Å thick, with its lowest 60% of atoms held. In rev-vdW-DF2 its surface energy is 22% above that of the lowest face that was tried, (111). In rev-vdW-DF2's tests of this slab with Cl, CO and an adatom, a finer k-mesh than the energies' moved an energy of adsorption by up to 0.009 eV (0.5%), a wider cell (where the site was the same) by 0.02 eV (0.9%), and more held layers by 0.06 eV (3.3%), where the percentages are of those energies' mean size. This face is as it was cut. A real clean Ir(100) takes on a denser, nearly hexagonal top layer, which many adsorbates undo, and which wasn't calculated.", "method": "Plane-wave PAW DFT. rev-vdW-DF2 made the structures and vibrations, from starts that learned potentials proposed, and r²SCAN+rVV10, optB88-vdW and RPBE are single points on those structures. optB88-vdW is close kin to rev-vdW-DF2, so their agreement shows little, and RPBE has no dispersion, so it binds large fragments too weakly. A star marks what is adsorbed. Each fragment is alone in its cell on a clean face, where a film that grows is crowded and rough. Energies are electronic, with no zero-point energy unless they say so. The slab is Ir80, with its lowest 48 atoms held, in a cell of 1.19 nm² by 25 Å, with a dipole correction. Its k-mesh is 2×2 shifted for structures and 3×3 shifted for energies, which are extrapolated from a Gaussian smearing of 0.2 eV. Each energy had a search for lower electronic states. rev-vdW-DF2's also tested for a magnet, and the other methods have spin only where it found one. Free molecules and solids were relaxed in rev-vdW-DF2 too, in cells and meshes of their own, and each method has one cutoff for them and the slab. Atoms count as bonded within 1.22 times the sum of their covalent radii plus 0.1 Å, and hollows of different stacking aren't told apart. Wavenumbers are with the slab held still, so by the reduced mass the stretch of a bond to one of its atoms is too low, by up to about half where that atom is much the lighter.", "search": "The learned potential PET-MAD relaxed 112 starts, which were made by docking it at random sites. It then tried 96 changes to the lowest. Another learned potential relaxed 144 more starts. DFT relaxed 5 of the proposed structures.", "known_errors": ["Against 9 binding energies of H, O and small molecules on Ru, Rh and Ir, derived from measurements, the mean absolute error was 0.33 eV (29% of the mean size) in rev-vdW-DF2, 0.49 (43%) in r²SCAN+rVV10, 0.33 (29%) in optB88-vdW and 0.29 (25%) in RPBE. In rev-vdW-DF2, all of them were too strong. RPBE's error is mostly that of NH₃ and two alkanes, which it binds too weakly or not at all. In rev-vdW-DF2, 7 differences between them of over 0.2 eV (0.61 on average) were 25% off, and 100% had the right sign. So rev-vdW-DF2 missed our pass mark (0.2 eV and 25%, with differences under 50% off and 85% right in sign). Trends between faces are barely tested. No measured case had a halogen, a precursor or a large ligand, or was on Mo or a compound.", "A random 75 early fragments were searched again, about three times as hard and from another seed. In rev-vdW-DF2 that found a state over 0.1 eV lower (3% of a mean formation energy) in 6 of them, by at most 0.8 eV. The larger ones among them had had about 50 to 65 starts on PET-MAD, where later ones have 112."], "first_starts_that_became_something_else_on_PET-MAD": {"CCCCHCHO* + H*": 4, "CHCCCCHO* + H*": 3, "cyclo[CCCH(CHO)CH]*": 1, "CCCCHCO* + 2 H*": 1, "others": 3}, "formation_energy_eV": {"reaction": "5 CH4(g) + H2O(g) → CHCCCHCHO* + 9.5 H2(g)", "rev-vdW-DF2": 5.07, "r²SCAN+rVV10": 5.53, "optB88-vdW": 5.21, "RPBE": 7.2, "range": "2.13 eV, 37% of their mean size (0.46 eV without RPBE)", "signs": "agree"}, "in_rev-vdW-DF2": {"bonded": "C to 2 Ir (×3); C to 1 Ir (×2); O to 1 Ir", "bonds_to_the_slab_Å": {"C1–Ir(s)": [2.11, 2.13], "C3–Ir(s)": [2.18, 2.22], "C4–Ir(s)": [2.03, 2.15], "C5–Ir(s)": [2.2], "C7–Ir(s)": [2.18], "O9–Ir(s)": [2.0]}, "own_bonds_Å": {"C1–H2": 1.09, "C1–C3": 1.36, "C3–C4": 1.42, "C4–C5": 1.44, "C5–H6": 1.09, "C5–C7": 1.5, "C7–H8": 1.1, "C7–O9": 1.37}, "bader_charge_e": -0.82, "bader_charges_e": {"C1": -0.15, "H2": 0.13, "C3": -0.26, "C4": -0.17, "C5": -0.06, "H6": 0.07, "C7": 0.49, "H8": 0.06, "O9": -0.93}, "work_function_eV": {"clean": 5.81, "with_it": 5.16}, "d_band_centre_of_the_bonded_atoms_when_clean_eV": -2.02, "largest_move_of_a_slab_atom_Å": 0.17, "wavenumbers_cm-1": "147 191 257 272 338 359 382 416 454 479 534 570 630 735 789 855 874 897 970 1083 1172 1263 1324 1572 2931 3039 3133", "poses_and_their_eV_above_it_on_the_structures_mesh": [["C to 2 Ir (×3); C to 1 Ir (×2); O to 1 Ir", 0.0], ["C to 2 Ir (×2); C to 1 Ir; O to 1 Ir", 0.11], ["C to 2 Ir (×3); C to 1 Ir (×2); O to 2 Ir", 0.2], ["C to 2 Ir (×2); C to 1 Ir; O to 1 Ir", 0.33], ["C to 2 Ir (×2); C to 1 Ir (×3); O to 1 Ir", 0.38]], "structure_Å": "C1 0.00 0.00 1.74; H2 -0.65 -0.02 2.61; C3 1.33 -0.04 1.47; C4 2.74 -0.11 1.49; C5 3.71 0.79 2.06; H6 3.39 1.53 2.80; C7 5.18 0.51 1.99; H8 5.77 1.10 2.70; O9 5.55 -0.81 1.98; Ir(s) 0.25 -1.40 0.15; Ir(s) 0.23 1.37 0.15; Ir(s) 3.03 -1.49 0.04; Ir(s) 3.07 1.46 0.06; Ir(s) 5.74 1.34 0.05; Ir(s) 5.76 -1.41 0.08"}, "run_times": ["a search for a fragment's poses with the learned potential PET-MAD (89 atoms): 1,116 s on 16 vCPUs (Intel Xeon).", "relaxations with a learned potential, and not DFT (89 atoms): 18 s on one shared H100.", "rev-vdW-DF2 relaxation of a slab, 6 runs (80 to 89 atoms): 58 to 398 s each on 16 vCPUs (AMD EPYC, Intel Xeon).", "rev-vdW-DF2 single point on a slab, with a search for lower electronic states, 3 runs (80 to 89 atoms): 29 to 641 s each on 16 vCPUs (AMD EPYC).", "r²SCAN+rVV10 single point on a slab, with a search for lower electronic states, 2 runs (80 to 89 atoms): 193 to 499 s each on 16 vCPUs (AMD EPYC, Intel Xeon).", "optB88-vdW single point on a slab, with a search for lower electronic states, 2 runs (80 to 89 atoms): 49 to 207 s each on 16 vCPUs (AMD EPYC, Intel Xeon).", "RPBE single point on a slab, with a search for lower electronic states, 2 runs (80 to 89 atoms): 56 to 81 s each on 16 vCPUs (AMD EPYC).", "rev-vdW-DF2 force constants of an adsorbate by finite differences in the DFT code, 2 runs (89 atoms): 1,402 to 1,485 s each on 16 vCPUs (Intel Xeon)."]}